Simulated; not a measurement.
{"formula": "Rb2BaThO4", "space_group": "P2/m", "property": "orbital make-up of the electronic states", "method": {"name": "r²SCAN, with Löwdin's projections of the states", "program": "our DFT code", "known_error": "In our tests on 61 crystals, our DFT code and VASP agreed within 0.05 eV on a centre and 1 point on a share nine times in ten, but another choice of orbitals often changes a share by 10 to 60% of itself, and typically moves a centre by 0.1 eV, or by 0.3 for an early metal's d and 0.7 for a metal's p."}, "notes": ["Our DFT code projects the states on free atoms' orbitals, made orthogonal by Löwdin's method, and our own script averages over energy, so counts and shares are approximate.", "A shell's centre is the mean energy of the middle 80% of its filled states, over all its element's atoms, and its marks are the means around their 10% and 90% points. Its count includes its share of the bonds, so a formally empty shell has one too.", "What a shell has below the lowest energy that is counted, as in the 2s bands of N, O and F, is left out, so its count can be short.", "Energies are from the valence-band top, and states are counted down to −12 eV, or −17 for Rb 4p and Ba 5p. A shell may have gaps between its marks, so its centre is a mean and needn't be a level. Weight in a distant band can pull a mark far out, and the centre too.", "The shares of the highest filled and the lowest empty state are means over any states that are degenerate with them. Those within 0.3 eV can differ, since a flatter band nearby can outweigh that state.", "In reality the 5f states of Th are much changed by spin–orbit coupling and by correlation, which are left out, so their figures are only a rough guide.", "The empty d shell of Ba is projected on for the shares, and not for the counts.", "The d shells of Ba and Th are wide enough to take in part of the neighbours' states, so their weight in the filled states can be too high.", "The f shell of Th is empty in the free atom, so its count is mixed in from other states, and its weight in the filled states depends much on the projection.", "These states are calculated without spin–orbit coupling, which would split Ba 5p, Rb 4p, Th 5f and Th 6d.", "The remaining notes are on the crystal's structure and ground state.", "The gap in r²SCAN is typically 20 to 30% too narrow, by our tests.", "With spin–orbit coupling a gap in r²SCAN is usually too narrow, so it needn't be nearer the real one than the gap without."], "caution": "Some of these results are doubtful; see the notes after them.", "structure": {"cell": {"a": 6.735, "b": 3.781, "c": 6.938, "beta": 109.7}, "sites": [["Rb", "1a", 0, 0, 0], ["Rb", "1e", 0.5, 0.5, 0], ["Ba", "1f", 0, 0.5, 0.5], ["Th", "1g", 0.5, 0, 0.5], ["O", "2m", 0.2772, 0, 0.683], ["O", "2n", 0.2985, 0.5, 0.3142]], "relaxed_in": "r²SCAN", "starting_structure": "a calculated one from the Alexandria database"}, "values": {"filled_shells": {"Rb 4p": {"electrons_per_atom": 5.9, "centre_eV": -10.57, "lower_mark_eV": -11.5, "upper_mark_eV": -9.7}, "Ba 5p": {"electrons_per_atom": 5.9, "centre_eV": -10.67, "lower_mark_eV": -11.2, "upper_mark_eV": -9.4}, "Th 6d": {"electrons_per_atom": 1.5, "centre_eV": -1.96, "lower_mark_eV": -3.7, "upper_mark_eV": -1.0}, "Th 5f": {"electrons_per_atom": 0.7, "centre_eV": -1.01, "lower_mark_eV": -1.9, "upper_mark_eV": -0.3}, "O 2p": {"electrons_per_atom": 5.1, "centre_eV": -1.27, "lower_mark_eV": -2.3, "upper_mark_eV": -0.4}}, "shares_within_0.3_eV_of_the_valence_band_top_percent": {"O 2p": 83, "Th 5f": 5, "Ba 5d": 2, "the rest": 9}, "shares_within_0.3_eV_of_the_conduction_band_bottom_percent": {"Ba 5d": 25, "O 2p": 6, "Th 6d": 6, "Th 5f": 1, "the rest": 62}, "shares_of_the_highest_filled_state_percent": {"O 2p": 86, "Th 5f": 3, "the rest": 10}, "shares_of_the_lowest_empty_state_percent": {"Ba 5d": 21, "O 2p": 6, "Th 6d": 5, "the rest": 68}}, "ground_state": {"method": "r²SCAN", "program": "our DFT code", "energy_above_hull_meV_per_atom": 10, "magnetic_order": "none"}, "notes_on_the_results": {"notes": ["The highest energy at which Rb 4p holds most of the states is −9.58 eV, and the next band begins 6.70 eV above that. The highest energy at which Ba 5p holds most of the states is −10.23 eV, with no empty range between that and the next filled states.", "The rest of the states lies in shells that aren't named, such as most elements' outer s, or in no orbital, as between the atoms. At the conduction-band bottom it is so large that the named shells are a poor description. Most metals' empty p shells aren't projected on, so their neighbours' counts and shares take in part of that weight."]}, "run_times": {"this_property": ["Our DFT code, r²SCAN single point with density of states, 2 runs (8 atoms, 112 k-points, 1,215-point k-mesh for the density of states): 25 to 28 s each on 16 vCPUs (Intel Xeon).", "Of these, the runs added for the analysis of the shells (methods run: r²SCAN) used 6.7 vCPU-minutes.", "Of these, the runs added for the analysis of the band edges (methods run: r²SCAN) used 7.5 vCPU-minutes.", "A calculation may also rest on runs that weren't added for it."]}}